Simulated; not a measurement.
{"formula": "V2Se9", "space_group": "C2/c", "property": "shifts of the vibrations at Γ with pressure", "method": {"name": "harmonic modes at Γ, from force constants by displacements in r²SCAN+rVV10, in cells with 2% less and more volume, with the shape and atoms relaxed, in the same magnetic order", "program": "The DFT code, with our own scripts for the modes and their slopes", "known_error": "We haven't tested a magnet's slopes against measurement, but in 14 insulators without moments, half of 62 measured slopes, all under 10 cm⁻¹ per GPa, were met within 0.4."}, "notes": ["A Grüneisen parameter is −d ln ν/d ln V, and a slope is that times the frequency over the bulk modulus, both at zero pressure and 0 K.", "Under 50 cm⁻¹ neither a Grüneisen parameter nor a slope counts as a value, since a small error in the forces can change them much.", "In our tests, two codes' Grüneisen parameters differed by up to 0.15 for lines above 170 cm⁻¹, and mostly by up to 0.4 for those from 90 to 150, and none under 90 was compared. For a line near 90 cm⁻¹ that pressure softens fast, they were −5.9 and −4.4.", "Polar modes are taken at their transverse frequencies.", "The cell's angles change too, so the axes' changes needn't add up to the volume's.", "The remaining notes are on the crystal's structure and ground state.", "Without a U, the gap in r²SCAN+rVV10 of a compound with moments on an open d shell can be several times too narrow.", "r²SCAN+rVV10 can choose the wrong magnetic order, or give one to a crystal that really has none."], "caution": "Some of these results are doubtful; see the notes after them.", "structure": {"cell": {"a": 10.705, "b": 12.462, "c": 8.146, "beta": 94.73}, "sites": [["V", "8f", 0.1261, 0.2328, 0.4117], ["Se", "4e", 0, 0.0852, 0.25], ["Se", "8f", 0.0599, 0.1512, 0.9609], ["Se", "8f", 0.1011, 0.3109, 0.1093], ["Se", "8f", 0.1658, 0.341, 0.676], ["Se", "8f", 0.2396, 0.4139, 0.4441]], "relaxed_in": "r²SCAN+rVV10", "starting_structure": "a calculated one from the Materials Project"}, "values": {"highest_mode_slope_cm-1_per_GPa": 3.1, "highest_mode_gruneisen_parameter": 0.16, "least_gruneisen_parameter_of_modes_from_50_cm-1": -0.06, "modes": [{"frequency_cm-1": 18, "symmetry": "Bg", "allowed_in": "Raman", "gruneisen_parameter": null, "slope_cm-1_per_GPa": null, "kinetic_energy_and_motion": "Se 100%"}, {"frequency_cm-1": 38, "symmetry": "Au", "allowed_in": "infrared", "gruneisen_parameter": null, "slope_cm-1_per_GPa": null, "kinetic_energy_and_motion": "Se 93%"}, {"frequency_cm-1": 46, "symmetry": "Bu", "allowed_in": "infrared", "gruneisen_parameter": null, "slope_cm-1_per_GPa": null, "kinetic_energy_and_motion": "Se 91%"}, {"frequency_cm-1": 51, "symmetry": "Ag", "allowed_in": "Raman", "gruneisen_parameter": 1.5, "slope_cm-1_per_GPa": 4.3, "kinetic_energy_and_motion": "Se 93%"}, {"frequency_cm-1": 51, "symmetry": "Bg", "allowed_in": "Raman", "gruneisen_parameter": 0.5, "slope_cm-1_per_GPa": 1.4, "kinetic_energy_and_motion": "Se 94%"}, {"frequency_cm-1": 62, "symmetry": "Ag", "allowed_in": "Raman", "gruneisen_parameter": 0.9, "slope_cm-1_per_GPa": 3.3, "kinetic_energy_and_motion": "Se 100%"}, {"frequency_cm-1": 62, "symmetry": "Bu", "allowed_in": "infrared", "gruneisen_parameter": 0.9, "slope_cm-1_per_GPa": 3.3, "kinetic_energy_and_motion": "Se 99%"}, {"frequency_cm-1": 75, "symmetry": "Bg", "allowed_in": "Raman", "gruneisen_parameter": 0.4, "slope_cm-1_per_GPa": 1.9, "kinetic_energy_and_motion": "Se 97%"}, {"frequency_cm-1": 84, "symmetry": "Bg", "allowed_in": "Raman", "gruneisen_parameter": 0.6, "slope_cm-1_per_GPa": 2.6, "kinetic_energy_and_motion": "Se 89%"}, {"frequency_cm-1": 87, "symmetry": "Bu", "allowed_in": "infrared", "gruneisen_parameter": 0.5, "slope_cm-1_per_GPa": 2.4, "kinetic_energy_and_motion": "Se 94%; stretches Se–Se"}, {"frequency_cm-1": 91, "symmetry": "Au", "allowed_in": "infrared", "gruneisen_parameter": 0.2, "slope_cm-1_per_GPa": 1.2, "kinetic_energy_and_motion": "Se 94%"}, {"frequency_cm-1": 95, "symmetry": "Bu", "allowed_in": "infrared", "gruneisen_parameter": 0.1, "slope_cm-1_per_GPa": 0.8, "kinetic_energy_and_motion": "Se 100%"}, {"frequency_cm-1": 96, "symmetry": "Bg", "allowed_in": "Raman", "gruneisen_parameter": 0.3, "slope_cm-1_per_GPa": 1.8, "kinetic_energy_and_motion": "Se 96%"}, {"frequency_cm-1": 97, "symmetry": "Ag", "allowed_in": "Raman", "gruneisen_parameter": 0.6, "slope_cm-1_per_GPa": 3.2, "kinetic_energy_and_motion": "Se 96%"}, {"frequency_cm-1": 105, "symmetry": "Au", "allowed_in": "infrared", "gruneisen_parameter": 0.7, "slope_cm-1_per_GPa": 3.9, "kinetic_energy_and_motion": "Se 97%"}, {"frequency_cm-1": 108, "symmetry": "Ag", "allowed_in": "Raman", "gruneisen_parameter": 0.4, "slope_cm-1_per_GPa": 2.7, "kinetic_energy_and_motion": "Se 95%"}, {"frequency_cm-1": 108, "symmetry": "Bg", "allowed_in": "Raman", "gruneisen_parameter": 0.3, "slope_cm-1_per_GPa": 1.7, "kinetic_energy_and_motion": "Se 94%"}, {"frequency_cm-1": 113, "symmetry": "Au", "allowed_in": "infrared", "gruneisen_parameter": 0.3, "slope_cm-1_per_GPa": 2.2, "kinetic_energy_and_motion": "Se 94%"}, {"frequency_cm-1": 117, "symmetry": "Bu", "allowed_in": "infrared", "gruneisen_parameter": 0.7, "slope_cm-1_per_GPa": 4.5, "kinetic_energy_and_motion": "Se 99%"}, {"frequency_cm-1": 117, "symmetry": "Au", "allowed_in": "infrared", "gruneisen_parameter": 0.5, "slope_cm-1_per_GPa": 3.6, "kinetic_energy_and_motion": "Se 96%"}, {"frequency_cm-1": 119, "symmetry": "Bg", "allowed_in": "Raman", "gruneisen_parameter": 0.3, "slope_cm-1_per_GPa": 2.0, "kinetic_energy_and_motion": "Se 99%"}, {"frequency_cm-1": 120, "symmetry": "Bu", "allowed_in": "infrared", "gruneisen_parameter": 0.1, "slope_cm-1_per_GPa": 1.0, "kinetic_energy_and_motion": "Se 95%"}, {"frequency_cm-1": 122, "symmetry": "Ag", "allowed_in": "Raman", "gruneisen_parameter": 0.6, "slope_cm-1_per_GPa": 4.3, "kinetic_energy_and_motion": "Se 95%"}, {"frequency_cm-1": 125, "symmetry": "Bg", "allowed_in": "Raman", "gruneisen_parameter": 0.4, "slope_cm-1_per_GPa": 2.7, "kinetic_energy_and_motion": "Se 99%"}, {"frequency_cm-1": 126, "symmetry": "Ag", "allowed_in": "Raman", "gruneisen_parameter": 0.4, "slope_cm-1_per_GPa": 2.7, "kinetic_energy_and_motion": "Se 99%"}, {"frequency_cm-1": 131, "symmetry": "Au", "allowed_in": "infrared", "gruneisen_parameter": 0.4, "slope_cm-1_per_GPa": 2.9, "kinetic_energy_and_motion": "Se 100%"}, {"frequency_cm-1": 136, "symmetry": "Ag", "allowed_in": "Raman", "gruneisen_parameter": 0.4, "slope_cm-1_per_GPa": 3.1, "kinetic_energy_and_motion": "Se 97%"}, {"frequency_cm-1": 137, "symmetry": "Bu", "allowed_in": "infrared", "gruneisen_parameter": 0.2, "slope_cm-1_per_GPa": 1.4, "kinetic_energy_and_motion": "Se 100%"}, {"frequency_cm-1": 138, "symmetry": "Au", "allowed_in": "infrared", "gruneisen_parameter": 0.6, "slope_cm-1_per_GPa": 4.7, "kinetic_energy_and_motion": "Se 98%"}, {"frequency_cm-1": 141, "symmetry": "Bg", "allowed_in": "Raman", "gruneisen_parameter": 0.3, "slope_cm-1_per_GPa": 2.4, "kinetic_energy_and_motion": "Se 100%"}, {"frequency_cm-1": 141, "symmetry": "Bu", "allowed_in": "infrared", "gruneisen_parameter": 0.5, "slope_cm-1_per_GPa": 4.1, "kinetic_energy_and_motion": "Se 99%"}, {"frequency_cm-1": 146, "symmetry": "Ag", "allowed_in": "Raman", "gruneisen_parameter": 0.5, "slope_cm-1_per_GPa": 4.0, "kinetic_energy_and_motion": "Se 100%"}, {"frequency_cm-1": 146, "symmetry": "Bg", "allowed_in": "Raman", "gruneisen_parameter": 0.4, "slope_cm-1_per_GPa": 3.0, "kinetic_energy_and_motion": "Se 98%"}, {"frequency_cm-1": 147, "symmetry": "Au", "allowed_in": "infrared", "gruneisen_parameter": 0.5, "slope_cm-1_per_GPa": 4.1, "kinetic_energy_and_motion": "Se 100%"}, {"frequency_cm-1": 147, "symmetry": "Bg", "allowed_in": "Raman", "gruneisen_parameter": 0.4, "slope_cm-1_per_GPa": 3.3, "kinetic_energy_and_motion": "Se 98%"}, {"frequency_cm-1": 148, "symmetry": "Bu", "allowed_in": "infrared", "gruneisen_parameter": 0.2, "slope_cm-1_per_GPa": 1.9, "kinetic_energy_and_motion": "Se 100%"}, {"frequency_cm-1": 153, "symmetry": "Ag", "allowed_in": "Raman", "gruneisen_parameter": 0.3, "slope_cm-1_per_GPa": 3.0, "kinetic_energy_and_motion": "Se 98%"}, {"frequency_cm-1": 157, "symmetry": "Bg", "allowed_in": "Raman", "gruneisen_parameter": 0.3, "slope_cm-1_per_GPa": 2.6, "kinetic_energy_and_motion": "Se 100%"}, {"frequency_cm-1": 164, "symmetry": "Bu", "allowed_in": "infrared", "gruneisen_parameter": 0.4, "slope_cm-1_per_GPa": 3.9, "kinetic_energy_and_motion": "Se 100%"}, {"frequency_cm-1": 175, "symmetry": "Ag", "allowed_in": "Raman", "gruneisen_parameter": 0.14, "slope_cm-1_per_GPa": 1.4, "kinetic_energy_and_motion": "Se 98%"}, {"frequency_cm-1": 178, "symmetry": "Au", "allowed_in": "infrared", "gruneisen_parameter": 0.22, "slope_cm-1_per_GPa": 2.2, "kinetic_energy_and_motion": "Se 99%"}, {"frequency_cm-1": 179, "symmetry": "Ag", "allowed_in": "Raman", "gruneisen_parameter": 0.21, "slope_cm-1_per_GPa": 2.1, "kinetic_energy_and_motion": "Se 97%"}, {"frequency_cm-1": 183, "symmetry": "Au", "allowed_in": "infrared", "gruneisen_parameter": 0.26, "slope_cm-1_per_GPa": 2.7, "kinetic_energy_and_motion": "Se 99%"}, {"frequency_cm-1": 262, "symmetry": "Bg", "allowed_in": "Raman", "gruneisen_parameter": 0.06, "slope_cm-1_per_GPa": 0.9, "kinetic_energy_and_motion": "Se 55%, V 45%"}, {"frequency_cm-1": 262, "symmetry": "Ag", "allowed_in": "Raman", "gruneisen_parameter": 0.03, "slope_cm-1_per_GPa": 0.5, "kinetic_energy_and_motion": "Se 63%, V 37%; stretches Se–Se"}, {"frequency_cm-1": 266, "symmetry": "Au", "allowed_in": "infrared", "gruneisen_parameter": -0.06, "slope_cm-1_per_GPa": -0.9, "kinetic_energy_and_motion": "Se 85%, V 15%; stretches Se–Se"}, {"frequency_cm-1": 269, "symmetry": "Bu", "allowed_in": "infrared", "gruneisen_parameter": -0.02, "slope_cm-1_per_GPa": -0.3, "kinetic_energy_and_motion": "Se 91%; stretches Se–Se"}, {"frequency_cm-1": 273, "symmetry": "Bg", "allowed_in": "Raman", "gruneisen_parameter": 0.13, "slope_cm-1_per_GPa": 2.0, "kinetic_energy_and_motion": "Se 52%, V 48%"}, {"frequency_cm-1": 283, "symmetry": "Ag", "allowed_in": "Raman", "gruneisen_parameter": 0.11, "slope_cm-1_per_GPa": 1.8, "kinetic_energy_and_motion": "V 53%, Se 47%"}, {"frequency_cm-1": 289, "symmetry": "Bu", "allowed_in": "infrared", "gruneisen_parameter": 0.15, "slope_cm-1_per_GPa": 2.4, "kinetic_energy_and_motion": "V 77%, Se 23%"}, {"frequency_cm-1": 293, "symmetry": "Au", "allowed_in": "infrared", "gruneisen_parameter": 0.1, "slope_cm-1_per_GPa": 1.7, "kinetic_energy_and_motion": "V 51%, Se 49%"}, {"frequency_cm-1": 294, "symmetry": "Bu", "allowed_in": "infrared", "gruneisen_parameter": 0.07, "slope_cm-1_per_GPa": 1.2, "kinetic_energy_and_motion": "Se 58%, V 42%; stretches Se–Se"}, {"frequency_cm-1": 299, "symmetry": "Au", "allowed_in": "infrared", "gruneisen_parameter": 0.11, "slope_cm-1_per_GPa": 1.9, "kinetic_energy_and_motion": "V 65%, Se 35%"}, {"frequency_cm-1": 311, "symmetry": "Ag", "allowed_in": "Raman", "gruneisen_parameter": 0.18, "slope_cm-1_per_GPa": 3.1, "kinetic_energy_and_motion": "V 67%, Se 33%"}, {"frequency_cm-1": 313, "symmetry": "Bg", "allowed_in": "Raman", "gruneisen_parameter": 0.29, "slope_cm-1_per_GPa": 5.1, "kinetic_energy_and_motion": "V 87%"}, {"frequency_cm-1": 316, "symmetry": "Ag", "allowed_in": "Raman", "gruneisen_parameter": 0.27, "slope_cm-1_per_GPa": 4.8, "kinetic_energy_and_motion": "V 79%, Se 21%"}, {"frequency_cm-1": 320, "symmetry": "Bg", "allowed_in": "Raman", "gruneisen_parameter": 0.15, "slope_cm-1_per_GPa": 2.8, "kinetic_energy_and_motion": "V 58%, Se 42%"}, {"frequency_cm-1": 321, "symmetry": "Bu", "allowed_in": "infrared", "gruneisen_parameter": 0.22, "slope_cm-1_per_GPa": 4.0, "kinetic_energy_and_motion": "V 76%, Se 24%"}, {"frequency_cm-1": 324, "symmetry": "Au", "allowed_in": "infrared", "gruneisen_parameter": 0.2, "slope_cm-1_per_GPa": 3.8, "kinetic_energy_and_motion": "V 77%, Se 23%"}, {"frequency_cm-1": 329, "symmetry": "Bg", "allowed_in": "Raman", "gruneisen_parameter": 0.08, "slope_cm-1_per_GPa": 1.6, "kinetic_energy_and_motion": "Se 74%, V 26%; stretches Se–Se"}, {"frequency_cm-1": 333, "symmetry": "Ag", "allowed_in": "Raman", "gruneisen_parameter": 0.11, "slope_cm-1_per_GPa": 2.0, "kinetic_energy_and_motion": "Se 69%, V 31%; stretches Se–Se"}, {"frequency_cm-1": 344, "symmetry": "Au", "allowed_in": "infrared", "gruneisen_parameter": 0.18, "slope_cm-1_per_GPa": 3.6, "kinetic_energy_and_motion": "Se 54%, V 46%"}, {"frequency_cm-1": 345, "symmetry": "Bu", "allowed_in": "infrared", "gruneisen_parameter": 0.16, "slope_cm-1_per_GPa": 3.1, "kinetic_energy_and_motion": "Se 54%, V 46%"}], "bulk_modulus_GPa": 18, "percent_change_of_axes_for_1_percent_of_volume": {"a": 0.24, "b": 0.49, "c": 0.3}}, "ground_state": {"method": "r²SCAN+rVV10", "program": "dft", "energy_above_hull_meV_per_atom": 0, "magnetic_order": "antiferromagnetic"}, "notes_on_the_results": {"notes": ["The lowest frequency is too near zero to tell whether the crystal would distort, since for such a vibration a real one under 20 cm⁻¹ can't be told from an imaginary one.", "A separate calculation of its harmonic spectrum, by frozen waves, found no imaginary mode at its own wavevectors."]}, "run_times": {"this_property": ["r²SCAN+rVV10 relaxation in a fixed cell, 9 runs (44 atoms, 45 k-points, spin-polarised): from 62 s (1 step) to 3.4 min (6 steps) on 16 vCPUs (AMD EPYC), summing to 20 min.", "r²SCAN+rVV10 finite-difference Γ-point phonons with their ground state, 3 runs (44 atoms, 24 k-points, spin-polarised): 47 to 54 min each on 16 vCPUs (AMD EPYC), summing to 2.5 h.", "Together these used 45 vCPU-hours."]}}